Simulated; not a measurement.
{"formula": "Cu2GaAlS4", "space_group": "I-4", "property": "shifts of the vibrations at Γ with pressure", "method": {"name": "harmonic modes at Γ, from force constants by perturbation theory in r²SCAN, in cells with 2% less and more volume, with the shape and atoms relaxed", "program": "The DFT code, with our own scripts for the modes and their slopes", "known_error": "In our tests on 14 insulators without moments, half of 62 measured slopes, all under 10 cm⁻¹ per GPa, were met within 0.4, and nine in ten within 1.1."}, "notes": ["A Grüneisen parameter is −d ln ν/d ln V, and a slope is that times the frequency over the bulk modulus, both at zero pressure and 0 K.", "In our tests, two codes' Grüneisen parameters differed by up to 0.15 for lines above 170 cm⁻¹, and mostly by up to 0.4 for those from 90 to 150, and none under 90 was compared. For a line near 90 cm⁻¹ that pressure softens fast, they were −5.9 and −4.4.", "Polar modes are taken at their transverse frequencies.", "The remaining notes are on the crystal's structure and ground state.", "r²SCAN puts Cu's and Ag's filled d levels too high, so such a compound's gap is typically 0.6 to 1.1 eV too narrow, and can close."], "values": {"highest_mode_slope_cm-1_per_GPa": 7.0, "highest_mode_gruneisen_parameter": 1.41, "least_gruneisen_parameter_of_modes_from_50_cm-1": 0.0, "modes": [{"frequency_cm-1": 83, "symmetry": "E", "allowed_in": "Raman and infrared", "gruneisen_parameter": 0.0, "slope_cm-1_per_GPa": 0.0, "kinetic_energy_and_motion": "Cu 78%, S 15%"}, {"frequency_cm-1": 102, "symmetry": "B", "allowed_in": "Raman and infrared", "gruneisen_parameter": 1.1, "slope_cm-1_per_GPa": 1.3, "kinetic_energy_and_motion": "Cu 63%, Ga 26%"}, {"frequency_cm-1": 113, "symmetry": "B", "allowed_in": "Raman and infrared", "gruneisen_parameter": 1.4, "slope_cm-1_per_GPa": 1.8, "kinetic_energy_and_motion": "Cu 72%"}, {"frequency_cm-1": 131, "symmetry": "E", "allowed_in": "Raman and infrared", "gruneisen_parameter": 0.9, "slope_cm-1_per_GPa": 1.4, "kinetic_energy_and_motion": "Cu 43%, Ga 32%, S 16%"}, {"frequency_cm-1": 190, "symmetry": "E", "allowed_in": "Raman and infrared", "gruneisen_parameter": 1.45, "slope_cm-1_per_GPa": 3.2, "kinetic_energy_and_motion": "S 34%, Cu 28%, Al 20%"}, {"frequency_cm-1": 227, "symmetry": "B", "allowed_in": "Raman and infrared", "gruneisen_parameter": 1.3, "slope_cm-1_per_GPa": 3.4, "kinetic_energy_and_motion": "S 41%, Ga 29%, Cu 16%"}, {"frequency_cm-1": 269, "symmetry": "E", "allowed_in": "Raman and infrared", "gruneisen_parameter": 2.17, "slope_cm-1_per_GPa": 6.7, "kinetic_energy_and_motion": "S 82%"}, {"frequency_cm-1": 271, "symmetry": "B", "allowed_in": "Raman and infrared", "gruneisen_parameter": 1.68, "slope_cm-1_per_GPa": 5.2, "kinetic_energy_and_motion": "S 75%"}, {"frequency_cm-1": 295, "symmetry": "A", "allowed_in": "Raman", "gruneisen_parameter": 1.68, "slope_cm-1_per_GPa": 5.7, "kinetic_energy_and_motion": "S 100%"}, {"frequency_cm-1": 314, "symmetry": "A", "allowed_in": "Raman", "gruneisen_parameter": 1.5, "slope_cm-1_per_GPa": 5.4, "kinetic_energy_and_motion": "S 100%"}, {"frequency_cm-1": 342, "symmetry": "E", "allowed_in": "Raman and infrared", "gruneisen_parameter": 1.4, "slope_cm-1_per_GPa": 5.5, "kinetic_energy_and_motion": "S 73%, Ga 24%; stretches Ga–S"}, {"frequency_cm-1": 359, "symmetry": "B", "allowed_in": "Raman and infrared", "gruneisen_parameter": 1.49, "slope_cm-1_per_GPa": 6.1, "kinetic_energy_and_motion": "S 81%, Ga 18%; stretches Ga–S"}, {"frequency_cm-1": 361, "symmetry": "A", "allowed_in": "Raman", "gruneisen_parameter": 1.15, "slope_cm-1_per_GPa": 4.7, "kinetic_energy_and_motion": "S 100%"}, {"frequency_cm-1": 433, "symmetry": "E", "allowed_in": "Raman and infrared", "gruneisen_parameter": 1.39, "slope_cm-1_per_GPa": 6.9, "kinetic_energy_and_motion": "Al 57%, S 43%; stretches Al–S"}, {"frequency_cm-1": 437, "symmetry": "B", "allowed_in": "Raman and infrared", "gruneisen_parameter": 1.41, "slope_cm-1_per_GPa": 7.0, "kinetic_energy_and_motion": "Al 54%, S 46%; stretches Al–S"}], "bulk_modulus_GPa": 87, "percent_change_of_axes_for_1_percent_of_volume": {"a": 0.35, "c": 0.3}}, "structure": {"cell": {"a": 5.308, "c": 10.49}, "sites": [["Cu", "2a", 0, 0, 0], ["Cu", "2c", 0, 0.5, 0.25], ["Ga", "2b", 0, 0, 0.5], ["Al", "2d", 0, 0.5, 0.75], ["S", "8g", 0.2466, 0.2521, 0.626]], "relaxed_in": "r²SCAN", "starting_structure": "a calculated one from the Materials Project"}, "ground_state": {"method": "r²SCAN", "program": "dft", "energy_above_hull_meV_per_atom": 1, "magnetic_order": "none"}, "notes_on_the_results": {"notes": ["A separate calculation of its harmonic spectrum, by frozen waves, found no imaginary mode at its own wavevectors."]}, "run_times": {"this_property": ["r²SCAN relaxation in a fixed cell, 5 runs (8 atoms, 245 k-points): from 6 s (1 step) to 14 s (3 steps) on 16 vCPUs (AMD EPYC), summing to 42 s.", "r²SCAN DFPT Γ-point phonons with their ground state, 3 runs (8 atoms, 5×5×5 k-mesh): 18 to 19 s each on 16 vCPUs (AMD EPYC), summing to 55 s.", "Together these used 26 vCPU-minutes."]}}